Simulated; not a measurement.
{"formula": "Rb2MnSiS4", "space_group": "Fddd", "property": "band gap", "method": {"name": "HSE06, without phonons or spin–orbit coupling", "program": "dft"}, "notes": ["Whether the gap is direct is judged in the zone of the magnetic cell, which is twice as large as the crystal's primitive cell and folds its bands.", "Excitations within a partly filled d shell can absorb light far below this gap.", "The remaining notes are on the crystal's structure and ground state.", "r²SCAN+rVV10 can choose the wrong magnetic order, or give one to a crystal that really has none."], "values": {"band_gap_eV": 4.05, "gap_type": "direct", "least_direct_gap_eV": 4.05}, "structure": {"origin_choice": 2, "cell": {"a": 5.865, "b": 13.186, "c": 22.777}, "sites": [["Rb", "16g", 0.125, 0.125, 0.4447], ["Mn", "8a", 0.125, 0.125, 0.125], ["Si", "8b", 0.125, 0.125, 0.625], ["S", "32h", 0.0901, 0.2821, 0.9284]], "relaxed_in": "r²SCAN+rVV10", "starting_structure": "a calculated one, made by putting other elements into a structure from the Materials Project or the Crystallography Open Database and relaxing it with the learned potential PET-OMat"}, "ground_state": {"method": "r²SCAN+rVV10", "program": "dft", "energy_above_hull_meV_per_atom": 1, "band_gap_eV": 2.81, "magnetic_order": "antiferromagnetic"}, "notes_on_the_results": {"on_the_method": {"known_error": "We have no test on such salts of divalent manganese, and in our tests on ten ionic halides without moments, to which it gave 4 to 6 eV, HSE06 was 1.1 to 2.6 eV narrower than the measured band gap."}}, "run_times": {"this_property": ["HSE06 single point with band energies (32 atoms, 6 k-points, bands at 8 k-points, spin-polarised): 2.0 min on 32 vCPUs (Intel Xeon)."]}}